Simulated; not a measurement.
{"formula": "Y5Au2Sb", "space_group": "I4/mcm", "property": "plasma frequency and Fermi velocity", "method": {"name": "r²SCAN", "program": "The DFT code and BoltzTraP2 26.3.1", "known_error": "In our tests on 28 metals, its plasma frequencies missed the measured ones by 13% in the median and were mostly too high, most of all in the magnets Fe and FeSn, at 1.7 and 2.6 times the measured."}, "notes": ["BoltzTraP2 interpolated the bands from 2266 irreducible k-points. The sums over the Fermi surface are at 300 K, without spin–orbit coupling. The plasma frequency is Drude's, unscreened. All electrons are taken to have one mean free path λ, which isn't calculated. Correlations that make electrons heavier are left out."], "structure": {"cell": {"a": 8.073, "c": 13.053}, "sites": [["Y", "4c", 0, 0, 0], ["Y", "16l", 0.1561, 0.6561, 0.1417], ["Au", "8h", 0.3632, 0.8632, 0], ["Sb", "4a", 0, 0, 0.25]], "relaxed_in": "r²SCAN", "starting_structure": "a calculated one, made by putting other elements into a structure from the Materials Project or the Crystallography Open Database and relaxing it with the learned potential PET-OMat"}, "values": {"plasma_frequency_eV": 2.08, "rms_fermi_velocity_1e5_m_per_s": 2.27, "resistivity_times_mean_free_path_1e-16_ohm_m2": 28.0, "lowest_plasma_frequency_eV": 1.88, "highest_plasma_frequency_eV": 2.43, "resistivity_times_mean_free_path_along_best_axis_1e-16_ohm_m2": 22.0, "resistivity_times_mean_free_path_along_worst_axis_1e-16_ohm_m2": 32.5}, "ground_state": {"method": "r²SCAN", "program": "dft", "energy_above_hull_meV_per_atom": 7, "magnetic_order": "none"}, "notes_on_the_results": {"notes": ["The plasma frequency is 1.88 eV in the ab plane and 2.43 along c, with a root mean square of 2.08. On their own k-mesh, these sums have 0.85 states per eV and atom at the Fermi level.", "The resistivity times λ is 32.5 × 10⁻¹⁶ Ω m² in the ab plane and 22.0 along c, with a harmonic mean of 28.0."]}, "run_times": {"this_property": ["r²SCAN single point with band energies, 12 runs (16 atoms, 5×5×5 k-mesh): from 10 s (bands at 27 k-points) to 95 s (bands at 1,133 k-points) on 16 vCPUs (AMD EPYC), summing to 8.3 min.", "BoltzTraP2, band interpolation and Boltzmann transport, 6 runs (16 atoms, 10 bands): from 2 s (27 irreducible k-points) to 40 s (2,266 irreducible k-points) on 4 vCPUs (AMD EPYC), summing to 57 s.", "Together these used 2.3 vCPU-hours."]}}